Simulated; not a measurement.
{"formula": "Ca2AuAl", "space_group": "P2_1/m", "property": "orbital make-up of the electronic states", "method": {"name": "r²SCAN, with Löwdin's projections of the states", "program": "our DFT code", "known_error": "In our tests on 61 crystals, our DFT code and VASP agreed within 0.05 eV on a centre and 1 point on a share nine times in ten, but another choice of orbitals often changes a share by 10 to 60% of itself, and typically moves a centre by 0.1 eV, or by 0.3 for an early metal's d and 0.7 for a metal's p."}, "notes": ["Our DFT code projects the states on free atoms' orbitals, made orthogonal by Löwdin's method, and our own script averages over energy, so counts and shares are approximate.", "A shell's centre is the mean energy of the middle 80% of its filled states, over all its element's atoms, and its marks are the means around their 10% and 90% points. Its count includes its share of the bonds, so a formally empty shell has one too.", "Energies are from the Fermi level, and states are counted down to −12 eV, or −17 for Al 3p. A shell may have gaps between its marks, so its centre is a mean and needn't be a level. Weight in a distant band can pull a mark far out, and the centre too.", "Densities of states are of both spins, and are converged to about 5%, except beside narrow peaks and in dips. Those at the Fermi level are averaged over about 0.1 eV, so beside a steep edge they take in its tail.", "The rest of the states lies in shells that aren't named, such as most elements' outer s, or in no orbital, as between the atoms. Most metals' empty p shells aren't projected on, so their neighbours' counts and shares take in part of that weight.", "The empty d shell of Ca is projected on for the shares, and not for the counts.", "The d shell of Ca is wide enough to take in part of the neighbours' states, so its weight at the Fermi level can be too high.", "These states are calculated without spin–orbit coupling, which would split Au 5d."], "values": {"filled_shells": {"Au 5d": {"electrons_per_atom": 9.8, "centre_eV": -5.03, "lower_mark_eV": -5.5, "upper_mark_eV": -4.5}, "Al 3p": {"electrons_per_atom": 3.1, "centre_eV": -1.72, "lower_mark_eV": -5.2, "upper_mark_eV": -0.2}}, "states_at_the_fermi_level_per_eV_per_atom": 0.66, "mean_states_per_eV_per_atom_in_ranges_from_the_fermi_level": {"−1.5 to 0 eV": 0.51, "−0.3 to 0 eV": 0.71, "0 to 0.3 eV": 0.62, "0 to 1.5 eV": 0.7}, "shares_at_the_fermi_level_percent": {"Al 3p": 41, "Ca 3d": 36, "Au 5d": 3, "the rest": 20}, "states_at_the_fermi_level_per_eV_per_atom_of_its_element": {"Ca 3d": 0.47, "Au 5d": 0.084, "Al 3p": 1.09}}, "structure": {"cell": {"a": 5.933, "b": 4.336, "c": 8.737, "beta": 106.13}, "sites": [["Ca", "2e", 0.2066, 0.25, 0.4225], ["Ca", "2e", 0.727, 0.25, 0.9319], ["Au", "2e", 0.1631, 0.25, 0.7818], ["Al", "2e", 0.6523, 0.25, 0.2806]], "relaxed_in": "r²SCAN", "starting_structure": "a calculated one from the Alexandria database"}, "ground_state": {"method": "r²SCAN", "program": "our DFT code", "energy_above_hull_meV_per_atom": 61, "magnetic_order": "none"}, "notes_on_the_results": {"notes": ["Within 1.5 eV of the Fermi level the density of states, per eV and atom and averaged over about 0.1 eV, is highest (0.88) at +0.50 eV. Within 1.5 eV of the Fermi level it is lowest (0.28) at −1.30 eV."]}, "run_times": {"this_property": ["Our DFT code, r²SCAN single point with density of states, 2 runs (8 atoms, 240 k-points, 1,440-point k-mesh for the density of states): 38 to 56 s each on 16 vCPUs (Intel Xeon).", "Of these, the runs added for the analysis of the shells (methods run: r²SCAN) used 15 vCPU-minutes.", "Of these, the runs added for the analysis of the Fermi level (methods run: r²SCAN) used 10 vCPU-minutes.", "A calculation may also rest on runs that weren't added for it."]}}